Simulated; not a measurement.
{"material": "Bi on InGaAs₂(001)", "family": "semiconductors under one contact", "design": {"semiconductor": "InGaAs2", "face": "(001)", "contact": "Bi"}, "name": "Bi on InGaAs₂(001)", "semiconductor": "InGaAs2", "semiconductor_face": "(001)", "contact": "Bi", "contact_structure": "arsenic type", "contact_space_group": "R-3m", "spin": "none, so any magnetic order is left out", "terminating_element": null, "segregated_element": null, "method": "Periodic cells of alternating semiconductor and contact, each with two interfaces and its own orientation of the contact, which takes the strain. The learned potential PET-MAD chose each cell's endings and arrangement. Our DFT code then relaxed all but the semiconductor's middle in r²SCAN (PAW, 480 eV). A barrier joins r²SCAN's Fermi level to the bulk's HSE06 band edges through the electrostatic potential in that middle, with spin–orbit coupling in the valence edge. It and the interface energy are means of the cell's two interfaces. The interface energy is against the bulk semiconductor and the strained contact, whose strain energy is the learned potential's, at the chemical potentials given, which are in the middle of any range that is left free, and against the pure element for any added atoms. That with no reservoir has each cell at the potentials that favour it least, of those that the two crystals allow with the difference between the two mixed elements held as given. A relaxation has settled once its forces are under 0.12 eV/Å and the next step promises under 0.03 eV, or once they are under 0.35 eV/Å and two steps have gained under 0.03 eV.", "check_against_measurements": {"summary": "The calculated electron barriers were compared with 84 published values, for cleanly laid metals and a few silicides on 16 semiconductors, and their difference between two semiconductors under one contact was 0.42 eV off (root mean square), or 0.38 eV without two partly finished cases. Diamond, SiC, GaN and ZnO were then set aside, as their barriers had been 0.6 to 1.2 eV off in separate checks of changing the contact, and on the other eleven it was 0.30 eV off, against 0.58 eV for predicting none, with barriers that were 0.16 eV too low on average, and nearly 0.4 eV on ZnS, ZnTe and CdTe. The difference between two contacts on one III–V crystal was worse than predicting none, and so was that between two nitrides or other such compounds on Si or Ge. On Ge, counting a later comparison, six of the seven contacts that were calculated under 0.35 eV measure 0.49 to 0.60. The ordered alloys, InAs, GaSb, AlSb, AlP, BP, BAs, BeTe, CdSe, the polar faces of CdS, compound contacts on any of these but Si and Ge, hole barriers, interface energies and the effect of changing the face are unchecked.", "properties": {"electron barrier": {"bar": "missed, with an error in a change of 0.42 eV, against a bar of 0.40 and 1.50 for predicting no change, once two partly finished cases are counted", "least_change_taken_as_resolved": "0.45 eV"}}, "failed": {"a barrier's change between two contacts on one III–V crystal": "an error in a change of 0.22 eV, against a bar of 0.40 and 0.17 for predicting no change", "a barrier's change between two nitrides or other such compounds on Si or Ge": "an error in a change of 0.36 eV, against a bar of 0.40 and 0.26 for predicting no change"}}, "notes": ["arsenic's chemical potential is against its layers as r²SCAN relaxed them, which lie much further apart than in grey arsenic", "every interface is clean and at 0 K; the search lets the outer 3 to 4 Å of each crystal mix, which for a reactive metal can take up most or all of the contact, as that may be only 11 Å thick", "the search is short and can miss the lowest arrangement, and the barriers have no image lowering or band bending", "the k-mesh is shifted to leave out the zone's centre, so states at a band's very edge aren't sampled; a negative barrier means that the Fermi level lies in the band, and its size is rough", "VASP supplied the band edges' small steps from the k-mesh to the true extrema, and the spin–orbit shift", "the two mixed elements' chemical potentials differ as the energies of formation of InAs and GaAs do, or as nearly as the contact allows", "InGaAs₂ is an ordered crystal, which stands for the alloy with equal parts"], "caution": "Some of these results are doubtful; see the notes after them.", "electron_barrier_eV": -0.05, "hole_barrier_eV": 0.57, "hse06_band_gap_eV": 0.52, "interface_energy_J_per_m2": 0.58, "interface_energy_with_no_reservoir_J_per_m2": 0.68, "values_are": "means over the cells", "cells_without_a_result": 0, "barrier_standard_error_eV": 0.11, "barrier_standard_error_is": "from these cells' scatter", "chemical_potentials_against_the_elements_eV": {"In": -0.36, "Ga": -0.49, "As": -0.36, "Bi": 0.0}, "cells": [{"contact_face": "(11-20)", "contact_strains_percent": [5.9, 0.4], "area_angstrom2": 103.5, "formula": "As48Bi37Ga24In23", "electron_barrier_eV": -0.17, "hole_barrier_eV": 0.69, "interface_energy_J_per_m2": 0.55, "rough_electron_barriers_at_the_semiconductors_upper_and_lower_faces_from_the_field_in_its_middle_eV": [-0.32, -0.02], "k_mesh": [4, 2, 1], "largest_force_eV_per_angstrom": 0.073, "relaxation_settled": true, "thickest_mixed_layer_angstrom": 0.2, "contact_atoms": 37, "contact_atoms_over_3.6_angstrom_from_the_semiconductors": 25, "structure_from_the_learned_potential": {"lattice_angstrom": [[8.308, 0.0, 0.0], [0.0, 12.462, 0.0], [-4.775, -7.375, 38.228]], "species": ["Bi", "Bi", "Bi", "Bi", "Bi", "Bi", "Bi", "Bi", "Bi", "Bi", "Bi", "Bi", "In", "Bi", "In", "In", "In", "In", "As", "As", "As", "As", "As", "As", "Ga", "Ga", "Ga", "Ga", "Ga", "Ga", "As", "As", "As", "As", "As", "As", "In", "In", "In", "In", "In", "In", "As", "As", "As", "As", "As", "As", "Ga", "Ga", "Ga", "Ga", "Ga", "Ga", "As", "As", "As", "As", "As", "As", "In", "In", "In", "In", "In", "In", "As", "As", "As", "As", "As", "As", "Ga", "Ga", "Ga", "Ga", "Ga", "Ga", "As", "As", "As", "As", "As", "As", "In", "In", "In", "In", "In", "In", "As", "As", "As", "As", "As", "As", "Ga", "Ga", "Ga", "Ga", "Ga", "Ga", "As", "As", "As", "As", "As", "As", "Bi", "Bi", "Bi", "Bi", "Bi", "Bi", "Bi", "Bi", "Bi", "Bi", "Bi", "Bi", "Bi", "Bi", "Bi", "Bi", "Bi", "Bi", "Bi", "Bi", "Bi", "Bi", "Bi", "Bi"], "cartesian_positions_angstrom": [[1.301, 3.784, -15.426], [6.759, 6.766, -15.142], [4.309, 8.61, -15.079], [3.636, 1.884, -15.026], [6.848, 12.189, -15.097], [1.065, 10.425, -15.097], [2.214, 6.519, -12.929], [8.117, 8.344, -12.923], [6.134, 4.387, -12.278], [2.717, 12.223, -12.325], [0.792, 3.848, -12.42], [5.741, 12.09, -12.02], [6.312, 6.652, -10.373], [2.125, 9.902, -10.233], [6.198, 9.658, -10.327], [6.134, 2.123, -10.378], [2.048, 1.813, -10.315], [2.175, 6.72, -10.052], [4.294, 6.298, -8.629], [8.243, 2.043, -8.762], [-0.077, 10.355, -8.669], [4.232, 10.357, -8.571], [4.11, 2.145, -8.698], [8.313, 6.273, -8.677], [-0.03, 0.018, -7.32], [8.33, 4.146, -7.35], [8.332, 8.296, -7.252], [4.129, 12.523, -7.306], [4.157, 4.194, -7.294], [4.183, 8.301, -7.192], [6.212, 0.001, -5.943], [6.254, 4.148, -5.95], [6.27, 8.312, -5.885], [2.05, 12.464, -5.945], [2.076, 4.156, -5.942], [2.087, 8.307, -5.893], [6.231, 10.385, -4.323], [6.231, 2.077, -4.323], [6.231, 6.231, -4.323], [2.077, 10.385, -4.323], [2.077, 2.077, -4.323], [2.077, 6.231, -4.323], [0.0, 10.385, -2.726], [8.308, 2.077, -2.726], [8.308, 6.231, -2.726], [4.154, 10.385, -2.726], [4.154, 2.077, -2.726], [4.154, 6.231, -2.726], [0.0, 0.0, -1.363], [8.308, 4.154, -1.363], [8.308, 8.308, -1.363], [4.154, 12.462, -1.363], [4.154, 4.154, -1.363], [4.154, 8.308, -1.363], [6.231, 0.0, 0.0], [6.231, 4.154, 0.0], [6.231, 8.308, 0.0], [2.077, 12.462, 0.0], [2.077, 4.154, 0.0], [2.077, 8.308, 0.0], [6.231, 10.385, 1.597], [6.231, 2.077, 1.597], [6.231, 6.231, 1.597], [2.077, 10.385, 1.597], [2.077, 2.077, 1.597], [2.077, 6.231, 1.597], [0.0, 10.385, 3.195], [8.308, 2.077, 3.195], [8.308, 6.231, 3.195], [4.154, 10.385, 3.195], [4.154, 2.077, 3.195], [4.154, 6.231, 3.195], [0.0, 0.0, 4.557], [8.308, 4.154, 4.557], [8.308, 8.308, 4.557], [4.154, 12.462, 4.557], [4.154, 4.154, 4.557], [4.154, 8.308, 4.557], [6.229, -0.002, 5.942], [6.24, 4.151, 5.937], [6.242, 8.295, 5.935], [2.08, 12.463, 5.929], [2.068, 4.142, 5.928], [2.068, 8.302, 5.934], [2.029, 6.215, 7.505], [6.267, 6.223, 7.528], [6.25, 10.372, 7.514], [2.069, 2.072, 7.515], [2.089, 10.388, 7.503], [6.2, 2.08, 7.522], [4.136, 6.234, 9.064], [8.332, 10.394, 9.145], [8.292, 2.029, 9.14], [4.126, 2.129, 9.16], [4.167, 10.356, 9.11], [8.314, 6.222, 9.2], [4.159, 12.453, 10.389], [4.077, 4.255, 10.493], [4.102, 8.257, 10.454], [0.129, 8.358, 10.534], [8.298, 4.079, 10.484], [8.323, 12.441, 10.527], [2.152, 8.114, 11.965], [6.176, 4.128, 11.843], [2.015, 4.111, 11.926], [6.245, 8.277, 11.748], [2.173, 12.383, 11.852], [6.164, 12.445, 11.85], [1.309, 5.887, 13.981], [6.537, 6.214, 13.618], [2.592, 1.983, 13.639], [2.612, 10.26, 13.618], [5.736, 2.068, 13.66], [5.768, 10.3, 13.58], [0.743, 9.089, 16.685], [5.851, -1.213, 16.991], [3.375, 0.523, 16.777], [6.214, 5.01, 16.79], [3.363, 7.448, 16.637], [0.472, 3.601, 16.198], [1.673, -1.233, 18.724], [4.464, 3.037, 18.397], [7.472, 7.36, 18.824], [2.137, 5.087, 18.328], [4.824, 8.966, 18.899], [-0.755, 0.65, 18.714], [6.334, -0.601, 21.227], [0.474, 3.244, 21.002], [3.01, 7.055, 21.153], [6.277, 4.957, 21.069], [0.555, 8.812, 21.308], [3.708, 1.0, 21.023]]}, "structure_relaxed_in_r2scan": {"lattice_angstrom": [[8.308, 0.0, 0.0], [0.0, 12.462, 0.0], [-4.98, -7.431, 38.1]], "species": ["Bi", "Bi", "Bi", "Bi", "Bi", "Bi", "Bi", "Bi", "Bi", "Bi", "Bi", "Bi", "In", "Bi", "In", "In", "In", "In", "As", "As", "As", "As", "As", "As", "Ga", "Ga", "Ga", "Ga", "Ga", "Ga", "As", "As", "As", "As", "As", "As", "In", "In", "In", "In", "In", "In", "As", "As", "As", "As", "As", "As", "Ga", "Ga", "Ga", "Ga", "Ga", "Ga", "As", "As", "As", "As", "As", "As", "In", "In", "In", "In", "In", "In", "As", "As", "As", "As", "As", "As", "Ga", "Ga", "Ga", "Ga", "Ga", "Ga", "As", "As", "As", "As", "As", "As", "In", "In", "In", "In", "In", "In", "As", "As", "As", "As", "As", "As", "Ga", "Ga", "Ga", "Ga", "Ga", "Ga", "As", "As", "As", "As", "As", "As", "Bi", "Bi", "Bi", "Bi", "Bi", "Bi", "Bi", "Bi", "Bi", "Bi", "Bi", "Bi", "Bi", "Bi", "Bi", "Bi", "Bi", "Bi", "Bi", "Bi", "Bi", "Bi", "Bi", "Bi"], "cartesian_positions_angstrom": [[1.364, 3.773, -15.41], [6.911, 6.733, -15.114], [4.555, 8.694, -15.014], [3.655, 1.795, -15.119], [7.048, 12.232, -15.107], [1.192, 10.367, -15.207], [2.437, 6.508, -12.942], [8.369, 8.378, -13.02], [6.197, 4.438, -12.306], [2.722, 12.168, -12.31], [0.868, 3.901, -12.4], [5.73, 12.066, -12.067], [6.247, 6.704, -10.386], [2.079, 9.876, -10.211], [6.129, 9.642, -10.343], [6.144, 2.105, -10.431], [2.032, 1.811, -10.339], [2.173, 6.714, -10.06], [4.281, 6.26, -8.602], [8.233, 2.043, -8.756], [-0.126, 10.355, -8.662], [4.198, 10.346, -8.559], [4.112, 2.135, -8.723], [8.284, 6.277, -8.694], [-0.05, 0.016, -7.321], [8.318, 4.146, -7.367], [8.306, 8.297, -7.263], [4.106, 12.52, -7.325], [4.14, 4.165, -7.294], [4.146, 8.284, -7.197], [6.189, 0.003, -5.94], [6.245, 4.148, -5.95], [6.243, 8.311, -5.883], [2.035, 12.464, -5.941], [2.06, 4.154, -5.936], [2.058, 8.306, -5.884], [6.231, 10.385, -4.323], [6.231, 2.077, -4.323], [6.231, 6.231, -4.323], [2.077, 10.385, -4.323], [2.077, 2.077, -4.323], [2.077, 6.231, -4.323], [0.0, 10.385, -2.726], [8.308, 2.077, -2.726], [8.308, 6.231, -2.726], [4.154, 10.385, -2.726], [4.154, 2.077, -2.726], [4.154, 6.231, -2.726], [0.0, 0.0, -1.363], [8.308, 4.154, -1.363], [8.308, 8.308, -1.363], [4.154, 12.462, -1.363], [4.154, 4.154, -1.363], [4.154, 8.308, -1.363], [6.231, 0.0, 0.0], [6.231, 4.154, 0.0], [6.231, 8.308, 0.0], [2.077, 12.462, 0.0], [2.077, 4.154, 0.0], [2.077, 8.308, 0.0], [6.231, 10.385, 1.597], [6.231, 2.077, 1.597], [6.231, 6.231, 1.597], [2.077, 10.385, 1.597], [2.077, 2.077, 1.597], [2.077, 6.231, 1.597], [0.0, 10.385, 3.195], [8.308, 2.077, 3.195], [8.308, 6.231, 3.195], [4.154, 10.385, 3.195], [4.154, 2.077, 3.195], [4.154, 6.231, 3.195], [0.0, 0.0, 4.557], [8.308, 4.154, 4.557], [8.308, 8.308, 4.557], [4.154, 12.462, 4.557], [4.154, 4.154, 4.557], [4.154, 8.308, 4.557], [6.23, 0.014, 5.942], [6.241, 4.158, 5.935], [6.244, 8.308, 5.936], [2.082, 12.483, 5.922], [2.068, 4.144, 5.926], [2.07, 8.299, 5.933], [2.035, 6.208, 7.529], [6.277, 6.231, 7.545], [6.279, 10.389, 7.534], [2.072, 2.083, 7.552], [2.116, 10.403, 7.498], [6.207, 2.096, 7.558], [4.148, 6.243, 9.073], [8.377, 10.42, 9.131], [8.297, 2.031, 9.17], [4.13, 2.157, 9.186], [4.184, 10.394, 9.096], [8.319, 6.221, 9.22], [4.235, 12.472, 10.447], [4.072, 4.275, 10.55], [4.116, 8.3, 10.435], [0.186, 8.381, 10.522], [8.289, 4.082, 10.543], [8.294, 12.432, 10.588], [2.194, 8.126, 11.971], [6.164, 4.148, 11.933], [1.998, 4.151, 11.99], [6.286, 8.335, 11.674], [2.205, 12.421, 11.881], [6.193, 12.591, 11.936], [1.222, 5.925, 14.046], [6.454, 6.323, 13.579], [2.539, 2.008, 13.733], [2.658, 10.284, 13.627], [5.714, 2.35, 14.054], [5.88, 10.366, 13.514], [0.824, 9.026, 16.516], [5.893, -1.269, 16.894], [3.332, 0.361, 16.658], [5.899, 4.611, 16.378], [3.479, 7.454, 16.529], [0.462, 3.568, 16.12], [1.644, -1.38, 18.627], [4.345, 2.81, 18.292], [7.462, 7.256, 18.698], [2.186, 5.04, 18.189], [4.884, 8.946, 18.831], [-0.732, 0.573, 18.622], [6.383, -0.623, 21.185], [0.481, 3.269, 20.897], [2.933, 7.003, 20.989], [6.245, 4.938, 20.722], [0.412, 8.693, 21.136], [3.652, 0.794, 20.877]]}}, {"contact_face": "(01-12)", "contact_strains_percent": [2.5, -5.1], "area_angstrom2": 86.3, "formula": "As40Bi38Ga20In25", "electron_barrier_eV": 0.06, "hole_barrier_eV": 0.46, "interface_energy_J_per_m2": 0.61, "k_mesh": [4, 4, 1], "largest_force_eV_per_angstrom": 0.055, "relaxation_settled": true, "thickest_mixed_layer_angstrom": 0.0, "contact_atoms": 38, "contact_atoms_over_3.6_angstrom_from_the_semiconductors": 26, "structure_from_the_learned_potential": {"lattice_angstrom": [[4.154, 8.308, 0.0], [-8.308, 4.154, 0.0], [-3.646, 5.506, 41.686]], "species": ["Bi", "Bi", "Bi", "Bi", "Bi", "Bi", "In", "In", "In", "In", "In", "As", "As", "As", "As", "As", "Ga", "Ga", "Ga", "Ga", "Ga", "As", "As", "As", "As", "As", "In", "In", "In", "In", "In", "As", "As", "As", "As", "As", "Ga", "Ga", "Ga", "Ga", "Ga", "As", "As", "As", "As", "As", "In", "In", "In", "In", "In", "As", "As", "As", "As", "As", "Ga", "Ga", "Ga", "Ga", "Ga", "As", "As", "As", "As", "As", "In", "In", "In", "In", "In", "As", "As", "As", "As", "As", "Ga", "Ga", "Ga", "Ga", "Ga", "As", "As", "As", "As", "As", "In", "In", "In", "In", "In", "Bi", "Bi", "Bi", "Bi", "Bi", "Bi", "Bi", "Bi", "Bi", "Bi", "Bi", "Bi", "Bi", "Bi", "Bi", "Bi", "Bi", "Bi", "Bi", "Bi", "Bi", "Bi", "Bi", "Bi", "Bi", "Bi", "Bi", "Bi", "Bi", "Bi", "Bi", "Bi"], "cartesian_positions_angstrom": [[-3.966, 2.946, -12.96], [-2.783, 8.32, -12.141], [-5.815, 8.365, -12.312], [-6.979, 4.329, -12.334], [2.433, 8.228, -12.331], [-1.196, 4.044, -12.384], [-6.261, 6.31, -10.246], [-2.201, 10.602, -10.302], [2.116, 6.242, -10.178], [-1.97, 1.904, -10.198], [-2.099, 6.011, -10.386], [-4.139, 6.176, -8.708], [-4.185, 2.101, -8.772], [-4.148, 10.395, -8.566], [-0.047, 6.252, -8.714], [0.04, 2.116, -8.567], [-4.145, 4.135, -7.315], [-4.126, 8.274, -7.292], [0.009, 0.011, -7.219], [-0.003, 4.214, -7.265], [-0.025, 8.333, -7.348], [-6.201, 4.15, -5.911], [2.093, 4.153, -5.929], [2.043, 8.318, -5.933], [-2.085, 4.157, -5.922], [-2.061, 8.302, -5.929], [-2.077, 10.385, -4.323], [-6.231, 6.231, -4.323], [2.077, 6.231, -4.323], [-2.077, 2.077, -4.323], [-2.077, 6.231, -4.323], [-4.154, 2.077, -2.726], [-4.154, 6.231, -2.726], [-4.154, 10.385, -2.726], [0.0, 2.077, -2.726], [0.0, 6.231, -2.726], [-4.154, 4.154, -1.363], [-4.154, 8.308, -1.363], [0.0, 0.0, -1.363], [0.0, 4.154, -1.363], [0.0, 8.308, -1.363], [-6.231, 4.154, 0.0], [2.077, 4.154, 0.0], [2.077, 8.308, 0.0], [-2.077, 4.154, 0.0], [-2.077, 8.308, 0.0], [-2.077, 10.385, 1.597], [-6.231, 6.231, 1.597], [2.077, 6.231, 1.597], [-2.077, 2.077, 1.597], [-2.077, 6.231, 1.597], [-4.154, 2.077, 3.195], [-4.154, 6.231, 3.195], [-4.154, 10.385, 3.195], [0.0, 2.077, 3.195], [0.0, 6.231, 3.195], [-4.154, 4.154, 4.557], [-4.154, 8.308, 4.557], [0.0, 0.0, 4.557], [0.0, 4.154, 4.557], [0.0, 8.308, 4.557], [-6.23, 4.151, 5.932], [2.075, 4.148, 5.921], [2.08, 8.321, 5.937], [-2.079, 4.126, 5.93], [-2.076, 8.307, 5.917], [-2.094, 6.219, 7.49], [2.088, 6.23, 7.506], [-6.252, 6.234, 7.524], [-2.056, 10.375, 7.519], [-2.077, 2.073, 7.571], [-0.014, 6.233, 9.069], [-4.157, 6.262, 9.117], [-4.14, 10.324, 9.112], [0.017, 2.034, 9.166], [-4.173, 2.104, 9.168], [0.032, 4.181, 10.44], [-0.07, 8.278, 10.458], [-4.254, 4.237, 10.502], [-4.122, 12.354, 10.492], [-4.157, 8.288, 10.54], [-2.088, 4.147, 11.785], [2.043, 8.23, 11.773], [2.058, 4.122, 11.907], [-2.071, 8.411, 11.97], [-6.264, 4.116, 11.98], [1.116, 2.079, 13.312], [-1.946, 2.012, 13.328], [-1.609, 6.217, 13.276], [-0.878, 10.443, 13.386], [2.138, 6.231, 13.466], [-4.892, 10.73, 16.142], [-2.899, 4.427, 16.195], [-6.891, 6.685, 16.252], [-0.62, 8.758, 16.242], [-1.929, 1.549, 16.292], [-0.031, 5.784, 15.716], [-6.181, 3.696, 16.126], [-4.054, 7.799, 16.122], [-2.98, 4.67, 19.222], [1.18, 2.536, 19.682], [-0.912, 8.774, 19.294], [3.263, 6.73, 19.711], [-3.786, 7.651, 19.186], [0.412, 5.529, 19.551], [-5.865, 3.452, 19.204], [-1.686, 1.392, 19.742], [-6.093, 3.594, 22.779], [-1.938, 1.517, 22.867], [-4.024, 7.765, 22.843], [0.131, 5.652, 22.594], [-6.853, 6.578, 22.795], [-2.707, 4.478, 22.776], [-4.786, 10.739, 22.866], [-0.61, 8.636, 22.803], [-4.984, 10.872, 26.261], [-0.866, 8.763, 25.87], [-7.111, 6.728, 26.188], [-2.904, 4.624, 25.823], [-1.675, 1.365, 26.453], [-5.789, 3.454, 25.822], [0.46, 5.604, 25.968], [-3.738, 7.591, 25.881]]}, "structure_relaxed_in_r2scan": {"lattice_angstrom": [[4.154, 8.308, 0.0], [-8.308, 4.154, 0.0], [-3.616, 5.557, 41.696]], "species": ["Bi", "Bi", "Bi", "Bi", "Bi", "Bi", "In", "In", "In", "In", "In", "As", "As", "As", "As", "As", "Ga", "Ga", "Ga", "Ga", "Ga", "As", "As", "As", "As", "As", "In", "In", "In", "In", "In", "As", "As", "As", "As", "As", "Ga", "Ga", "Ga", "Ga", "Ga", "As", "As", "As", "As", "As", "In", "In", "In", "In", "In", "As", "As", "As", "As", "As", "Ga", "Ga", "Ga", "Ga", "Ga", "As", "As", "As", "As", "As", "In", "In", "In", "In", "In", "As", "As", "As", "As", "As", "Ga", "Ga", "Ga", "Ga", "Ga", "As", "As", "As", "As", "As", "In", "In", "In", "In", "In", "Bi", "Bi", "Bi", "Bi", "Bi", "Bi", "Bi", "Bi", "Bi", "Bi", "Bi", "Bi", "Bi", "Bi", "Bi", "Bi", "Bi", "Bi", "Bi", "Bi", "Bi", "Bi", "Bi", "Bi", "Bi", "Bi", "Bi", "Bi", "Bi", "Bi", "Bi", "Bi"], "cartesian_positions_angstrom": [[-3.938, 2.852, -12.972], [-2.763, 8.345, -12.142], [-5.824, 8.428, -12.302], [-6.955, 4.366, -12.359], [2.443, 8.202, -12.315], [-1.167, 3.994, -12.399], [-6.253, 6.325, -10.242], [-2.214, 10.632, -10.318], [2.115, 6.247, -10.124], [-1.982, 1.921, -10.21], [-2.086, 6.018, -10.45], [-4.116, 6.174, -8.713], [-4.195, 2.096, -8.768], [-4.134, 10.394, -8.539], [-0.071, 6.246, -8.702], [0.036, 2.108, -8.562], [-4.151, 4.132, -7.319], [-4.124, 8.257, -7.294], [0.01, 0.015, -7.212], [-0.011, 4.206, -7.261], [-0.034, 8.33, -7.344], [-6.201, 4.151, -5.906], [2.091, 4.153, -5.93], [2.04, 8.32, -5.933], [-2.092, 4.156, -5.919], [-2.066, 8.302, -5.92], [-2.077, 10.385, -4.323], [-6.231, 6.231, -4.323], [2.077, 6.231, -4.323], [-2.077, 2.077, -4.323], [-2.077, 6.231, -4.323], [-4.154, 2.077, -2.726], [-4.154, 6.231, -2.726], [-4.154, 10.385, -2.726], [0.0, 2.077, -2.726], [0.0, 6.231, -2.726], [-4.154, 4.154, -1.363], [-4.154, 8.308, -1.363], [0.0, 0.0, -1.363], [0.0, 4.154, -1.363], [0.0, 8.308, -1.363], [-6.231, 4.154, 0.0], [2.077, 4.154, 0.0], [2.077, 8.308, 0.0], [-2.077, 4.154, 0.0], [-2.077, 8.308, 0.0], [-2.077, 10.385, 1.597], [-6.231, 6.231, 1.597], [2.077, 6.231, 1.597], [-2.077, 2.077, 1.597], [-2.077, 6.231, 1.597], [-4.154, 2.077, 3.195], [-4.154, 6.231, 3.195], [-4.154, 10.385, 3.195], [0.0, 2.077, 3.195], [0.0, 6.231, 3.195], [-4.154, 4.154, 4.557], [-4.154, 8.308, 4.557], [0.0, 0.0, 4.557], [0.0, 4.154, 4.557], [0.0, 8.308, 4.557], [-6.232, 4.154, 5.924], [2.073, 4.15, 5.917], [2.078, 8.318, 5.929], [-2.081, 4.128, 5.92], [-2.077, 8.308, 5.91], [-2.096, 6.219, 7.485], [2.086, 6.228, 7.51], [-6.257, 6.234, 7.526], [-2.062, 10.378, 7.517], [-2.084, 2.072, 7.561], [-0.022, 6.232, 9.068], [-4.156, 6.256, 9.102], [-4.145, 10.327, 9.106], [0.003, 2.043, 9.158], [-4.175, 2.104, 9.157], [0.019, 4.18, 10.448], [-0.076, 8.282, 10.455], [-4.25, 4.233, 10.5], [-4.131, 12.368, 10.489], [-4.147, 8.282, 10.522], [-2.101, 4.126, 11.8], [2.034, 8.238, 11.765], [2.069, 4.124, 11.872], [-2.078, 8.424, 11.958], [-6.269, 4.108, 11.947], [1.182, 2.077, 13.317], [-1.864, 1.993, 13.374], [-1.599, 6.22, 13.27], [-0.906, 10.452, 13.426], [2.2, 6.226, 13.454], [-4.904, 10.749, 16.138], [-2.935, 4.448, 16.188], [-6.885, 6.674, 16.247], [-0.613, 8.722, 16.252], [-1.924, 1.58, 16.311], [-0.0, 5.765, 15.695], [-6.156, 3.691, 16.124], [-4.034, 7.82, 16.107], [-2.983, 4.67, 19.219], [1.2, 2.535, 19.723], [-0.874, 8.766, 19.296], [3.26, 6.723, 19.751], [-3.795, 7.664, 19.156], [0.394, 5.528, 19.532], [-5.866, 3.438, 19.2], [-1.7, 1.388, 19.841], [-6.093, 3.591, 22.736], [-1.94, 1.519, 22.951], [-4.009, 7.762, 22.841], [0.146, 5.654, 22.576], [-6.841, 6.606, 22.803], [-2.714, 4.489, 22.752], [-4.8, 10.734, 22.9], [-0.62, 8.668, 22.773], [-4.995, 10.882, 26.278], [-0.861, 8.754, 25.826], [-7.116, 6.71, 26.197], [-2.908, 4.616, 25.801], [-1.671, 1.366, 26.47], [-5.812, 3.459, 25.789], [0.454, 5.604, 25.976], [-3.747, 7.594, 25.879]]}}], "notes_on_the_results": {"notes": ["at electron barriers under 0.17 eV the Fermi level is inside r²SCAN's own conduction band, whose electrons may hold the barrier up", "the search could add or remove atoms at the chemical potentials given, as if from a reservoir, and the interface energy includes what that gained; had the two crystals been their only source, with pure elements left over or the alloy's proportions shifted, the same cells would give 0.68 J/m², or less if those elements reacted in turn", "along (001) this ordered alloy is a stack of pure planes, and the search tried only three of each face's four endings, so which parent compound's layer meets the contact, and a surplus of up to a plane, may come from that limit or from only a slight preference", "the calculated gap is 0.2 to 0.4 eV narrower than the measured one"]}, "run_times": ["structure search with the learned potential PET-MAD, 2 runs (123 to 132 atoms): 411 to 437 s each on 16 vCPUs (AMD EPYC).", "r²SCAN relaxation in our DFT code, 2 runs (123 to 132 atoms): 160 to 571 s each on 16 vCPUs (Intel Xeon).", "r²SCAN single point in our DFT code (132 atoms): 167 s on 60 vCPUs (AMD EPYC).", "r²SCAN single point in our DFT code (123 atoms): 188 s on 60 vCPUs (AMD EPYC)."]}